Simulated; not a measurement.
{"formula": "Y2SiO4(CO3)", "space_group": "P-1", "property": "lattice thermal conductivity", "of": {"temperature_K": 300}, "method": {"name": "the phonons' Boltzmann equation with three-phonon, four-phonon and isotope scattering, and wave-like tunnelling between branches, on forces from r²SCAN", "program": "The DFT code, phono3py 4.13 and FourPhonon 1.3, with our own scripts for the force constants", "known_error": "In our test of r²SCAN near 300 K on 44 crystals that are bonded in three dimensions, it lay typically 13% above single crystals' measured values and 50% above polycrystals', and one in ten was off by a factor of 2."}, "notes": ["The conductivity is a mean over directions, for the perfect lattice as it is at 0 K, whether or not that survives to this temperature.", "The force constants were fitted to the forces in 142 randomly displaced supercells, with Born charges found by perturbation theory with r²SCAN.", "The strongest bonds set the cubic forces' share, which says little of a loosely held atom.", "The carriers' medians are weighted by the heat that each mode carries, and that of the free path needn't be the product of the other two. These medians follow whichever modes still carry the heat, so more scattering can raise them.", "Branches are counted from the lowest at each wavevector.", "The phonons' mesh has 343 wavevectors, and a listed mode's share of the heat is that of all its equivalent wavevectors together. The modes nearest Γ also stand for the longer waves that the mesh misses, so their shares, and those of the lowest frequencies, depend on the mesh.", "Tunnelling between branches is in the conductivity, and is left out of the shares of the heat and of the medians.", "The grains' walls are taken to scatter every phonon. The values by axis within one grain have the bulk crystal's tunnelling.", "An element's sites are numbered in the order in which the structure lists them.", "Wavevectors q are in the reciprocal axes of the conventional cell.", "The remaining notes are on the crystal's structure and ground state.", "The gap in r²SCAN is typically 20 to 30% too narrow, by our tests."], "structure": {"cell": {"a": 6.464, "b": 6.579, "c": 6.654, "alpha": 95.62, "beta": 116.35, "gamma": 92.57}, "sites": [["Y", "2i", 0.2437, 0.3317, 0.3113], ["Y", "2i", 0.2489, 0.0858, 0.7983], ["Si", "2i", 0.2365, 0.842, 0.2587], ["C", "2i", 0.3054, 0.5891, 0.7666], ["O", "2i", 0.0204, 0.2483, 0.9377], ["O", "2i", 0.1567, 0.7159, 0.75], ["O", "2i", 0.1679, 0.0161, 0.4114], ["O", "2i", 0.2348, 0.4031, 0.6653], ["O", "2i", 0.3727, 0.6679, 0.4072], ["O", "2i", 0.3862, 0.9667, 0.1591], ["O", "2i", 0.4774, 0.3538, 0.122]], "relaxed_in": "r²SCAN", "starting_structure": "a measured one from the Crystallography Open Database"}, "values": {"conductivity_W_per_m_K": 4.7, "conductivity_by_axis_W_per_m_K": {"a": 5.2, "b": 4.6, "c": 4.1}, "principal_conductivities_W_per_m_K": [3.9, 4.6, 5.5], "isotopically_pure_conductivity_W_per_m_K": 4.7, "conductivity_in_100_nm_grains_W_per_m_K": 3.4, "conductivity_by_axis_within_one_100_nm_grain_W_per_m_K": {"a": 3.8, "b": 3.4, "c": 3.0}, "frequency_below_which_heat_is_carried_in_100_nm_grains_cm-1": {"50%": 86, "90%": 236}, "percent_of_heat_by_the_lowest_three_branches_in_100_nm_grains": 62, "lattice_thermal_diffusivity_mm2_per_s": 2.0, "isochoric_heat_capacity_MJ_per_m3_K": 2.38, "heat_carriers": {"median_free_path_nm": 25, "median_speed_km_per_s": 3.4, "median_lifetime_ps": 7.2, "percent_of_heat_capacity_that_carries_half_the_heat": 0.79}, "frequency_below_which_heat_is_carried_cm-1": {"50%": 70, "90%": 197}, "percent_of_heat_by_frequency_cm-1": {"0 to 50": 27, "50 to 100": 42, "100 to 150": 14, "150 to 200": 6, "200 to 250": 4, "250 to 300": 2, "over 300": 4}, "percent_of_heat_by_branch": {"1": 28, "2": 27, "3": 18, "4": 4, "5": 4, "6": 3, "7 to 66": 18}, "modes_that_carry_the_most_heat": [{"branch": 2, "at": "q = (0, 1/7, 0)", "equivalent_wavevectors": 2, "frequency_cm-1": 26, "speed_km_per_s": 3.8, "lifetime_ps": 60, "percent_of_heat": 3.3}, {"branch": 1, "at": "q = (1/7, 0, 0)", "equivalent_wavevectors": 2, "frequency_cm-1": 30, "speed_km_per_s": 3.6, "lifetime_ps": 60, "percent_of_heat": 3.2}, {"branch": 3, "at": "q = (0, 1/7, 0)", "equivalent_wavevectors": 2, "frequency_cm-1": 54, "speed_km_per_s": 7.1, "lifetime_ps": 14, "percent_of_heat": 2.7}, {"branch": 3, "at": "q = (1/7, 0, −1/7)", "equivalent_wavevectors": 2, "frequency_cm-1": 62, "speed_km_per_s": 6.5, "lifetime_ps": 14, "percent_of_heat": 2.4}, {"branch": 3, "at": "q = (0, 0, 1/7)", "equivalent_wavevectors": 2, "frequency_cm-1": 59, "speed_km_per_s": 6.9, "lifetime_ps": 11, "percent_of_heat": 2.2}, {"branch": 2, "at": "q = (0, 0, 1/7)", "equivalent_wavevectors": 2, "frequency_cm-1": 35, "speed_km_per_s": 4.2, "lifetime_ps": 30, "percent_of_heat": 2.1}, {"branch": 1, "at": "q = (0, 1/7, 0)", "equivalent_wavevectors": 2, "frequency_cm-1": 23, "speed_km_per_s": 3.4, "lifetime_ps": 46, "percent_of_heat": 2.0}, {"branch": 1, "at": "q = (1/7, 0, −1/7)", "equivalent_wavevectors": 2, "frequency_cm-1": 28, "speed_km_per_s": 3.3, "lifetime_ps": 40, "percent_of_heat": 1.8}], "heat_capacity_weighted_anharmonic_linewidth_percent_of_frequency": 1.5, "cubic_forces_at_classical_thermal_displacements_percent_of_harmonic": 12, "four_phonon_percent_of_heat_carrying_phonons_scattering": 7, "tunnelling_percent_of_conductivity": 8}, "ground_state": {"method": "r²SCAN", "program": "dft", "energy_above_hull_meV_per_atom": 0, "magnetic_order": "none"}, "notes_on_the_results": {"notes": ["The direction of the lowest principal value lies 29° from c.", "The conductivity would be 7% higher without four-phonon scattering, and unchanged in the relaxation-time approximation.", "Our own correction for the longest sound waves, which phono3py's mesh samples poorly, gives 15% of the conductivity.", "Tunnelling isn't calculated again for the mean values without four-phonon scattering, with one isotope of each element and in grains, but is held at 0.36 W/(m K).", "By the fitted force constants, the lowest optical mode at Γ is 82 cm⁻¹, with 72% of its kinetic energy on Y (64% on Y1) and 23% on O; and the lowest mode of the waves that double the cell, at q = (0, 0, 1/2), is 57 cm⁻¹, with 64% of its kinetic energy on Y (56% on Y1) and 29% on O.", "A separate calculation of its harmonic spectrum, by frozen waves, found no imaginary mode at its own wavevectors."]}, "run_times": {"this_property": ["Drawing of randomly displaced supercells: 4 s on 4 vCPUs (Intel Xeon).", "r²SCAN single point, 118 runs: from 8 s (88 atoms, 4 k-points) to 22 s (110 atoms, 2×2×2 k-mesh) on 16 vCPUs (AMD EPYC), summing to 25 min.", "r²SCAN single point, 28 runs (66 atoms, 4 k-points): 13 to 20 s each on 4 vCPUs (AMD EPYC), summing to 7.6 min.", "r²SCAN DFPT permittivity and Born charges with their ground state (22 atoms, 48 k-points, further k-points of its own for the field's response): 15 s on 16 vCPUs (AMD EPYC).", "phono3py and FourPhonon, phonon Boltzmann transport with three-phonon scattering and randomly sampled four-phonon processes, after a fit of force constants to given forces (22 atoms, 343 three-phonon q-points): 23 min on 16 vCPUs (AMD EPYC).", "Together these used 13 vCPU-hours."]}}